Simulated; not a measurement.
{"formula": "AgCrHfS4", "space_group": "Cm", "property": "band gap", "method": {"name": "HSE06, without phonons or spin–orbit coupling, but for the values that name the coupling", "program": "dft", "known_error": "In our tests on 44 magnetic insulators of 3d metals, HSE06 missed the measured gap, mostly an edge of absorption, by 0.7 eV on average, and was usually too wide."}, "notes": ["Whether the gap is direct is judged in the zone of the magnetic cell, which is twice as large as the crystal's primitive cell and folds its bands.", "HSE06 can open a false gap in a magnetic chalcogenide, pnictide or intermetallic compound of V, Cr, Fe, Co or Ni that is really a metal, or make a real gap far too wide: in one of our tests three times the measured one.", "That is with the moments along c, and is only an estimate, since a magnet's band edges may be other states in the two methods.", "The remaining notes are on the crystal's structure and ground state.", "r²SCAN can choose the wrong magnetic order, or give one to a crystal that really has none."], "caution": "The crystal's structure or ground state is in some doubt; see the notes after the results.", "structure": {"cell": {"a": 14.418, "b": 3.602, "c": 6.129, "beta": 116.98}, "sites": [["Ag", "2a", 0, 0, 0], ["Cr", "2a", 0.2532, 0, 0.2894], ["Hf", "2a", 0.7467, 0, 0.767], ["S", "2a", 0.135, 0, 0.4822], ["S", "2a", 0.358, 0, 0.0694], ["S", "2a", 0.6464, 0, 0.0186], ["S", "2a", 0.8591, 0, 0.5501]], "relaxed_in": "r²SCAN", "starting_structure": "a calculated one from the Materials Project"}, "values": {"band_gap_eV": 1.76, "gap_type": "indirect", "least_direct_gap_eV": 1.87, "band_gap_with_spin_orbit_eV": 1.74}, "ground_state": {"method": "r²SCAN", "program": "dft", "energy_above_hull_meV_per_atom": 27, "band_gap_eV": 1.2, "band_gap_with_spin_orbit_eV": 1.18, "magnetic_order": "antiferromagnetic"}, "notes_on_the_results": {"notes": ["The gap with spin–orbit coupling is HSE06's, less the 0.02 eV that the coupling takes from the gap in r²SCAN on this structure.", "The remaining notes are on the crystal's structure and ground state.", "Another structure of this formula, one from the Materials Project in space group Imma, lies 23 meV per atom below the crystal."]}, "run_times": {"this_property": ["HSE06 single point with band energies (14 atoms, 36 k-points, bands at 6 k-points, spin-polarised): 1.8 min on 16 vCPUs (AMD EPYC)."]}}